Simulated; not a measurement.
{"formula": "Ca2Cu4GeSi3", "space_group": "P-4m2", "property": "plasma frequency and Fermi velocity", "method": {"name": "r²SCAN", "program": "The DFT code and BoltzTraP2 26.3.1", "known_error": "In our tests on 28 metals, its plasma frequencies missed the measured ones by 13% in the median and were mostly too high, most of all in the magnets Fe and FeSn, at 1.7 and 2.6 times the measured."}, "notes": ["BoltzTraP2 interpolated the bands from 315 irreducible k-points. The sums over the Fermi surface are at 300 K, without spin–orbit coupling. The plasma frequency is Drude's, unscreened. All electrons are taken to have one mean free path λ, which isn't calculated. Correlations that make electrons heavier are left out."], "structure": {"cell": {"a": 4.037, "c": 10.03}, "sites": [["Ca", "2g", 0, 0.5, 0.2444], ["Cu", "1a", 0, 0, 0], ["Cu", "1b", 0.5, 0.5, 0], ["Cu", "2g", 0, 0.5, 0.6376], ["Ge", "1c", 0.5, 0.5, 0.5], ["Si", "1d", 0, 0, 0.5], ["Si", "2g", 0, 0.5, 0.8724]], "relaxed_in": "r²SCAN", "starting_structure": "a calculated one from the Alexandria database"}, "values": {"plasma_frequency_eV": 5.9, "rms_fermi_velocity_1e5_m_per_s": 8.13, "resistivity_times_mean_free_path_1e-16_ohm_m2": 11.8, "lowest_plasma_frequency_eV": 5.3, "highest_plasma_frequency_eV": 6.18, "resistivity_times_mean_free_path_along_best_axis_1e-16_ohm_m2": 10.6, "resistivity_times_mean_free_path_along_worst_axis_1e-16_ohm_m2": 15.2}, "ground_state": {"method": "r²SCAN", "program": "dft", "energy_above_hull_meV_per_atom": 64, "magnetic_order": "none"}, "notes_on_the_results": {"notes": ["The plasma frequency is 6.18 eV in the ab plane and 5.30 along c, with a root mean square of 5.90. On their own k-mesh, these sums have 0.33 states per eV and atom at the Fermi level.", "The resistivity times λ is 10.6 × 10⁻¹⁶ Ω m² in the ab plane and 15.2 along c, with a harmonic mean of 11.8."]}, "run_times": {"this_property": ["r²SCAN single point with band energies (10 atoms, 256 k-points, bands at 56 k-points): 15 s on 4 vCPUs (AMD EPYC).", "r²SCAN single point with band energies, 4 runs (10 atoms, 256 k-points): from 13 s (bands at 315 k-points) to 22 s (bands at 320 k-points) on 16 vCPUs, summing to 76 s.", "BoltzTraP2, band interpolation and Boltzmann transport, 3 runs (10 atoms): from 8 s (6 bands, 56 irreducible k-points) to 9 s (5 bands, 315 irreducible k-points) on 4 vCPUs (AMD EPYC), summing to 25 s.", "Together these used 23 vCPU-minutes."]}}